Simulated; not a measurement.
{"formula": "Na3NiRh3S8", "space_group": "R-3m", "property": "band gap", "method": {"name": "HSE06, without phonons or spin–orbit coupling, but for the values that name the coupling", "program": "dft", "known_error": "In our tests on eight compounds of Cr, Fe, Co or Ni without moments, HSE06's gap was always wider than the measured one, by 0.5 to 2.3 eV, about as much as it lay above plain r²SCAN's."}, "notes": ["In our tests on eight semiconductors of Ru or Ir, HSE06's gaps were 0.3 eV wider than measured on average, and r²SCAN's were the nearer in six.", "Coordinates of k are in the reciprocal axes of the conventional cell."], "values": {"band_gap_eV": 1.34, "gap_type": "direct", "valence_top_at": "zone-boundary point k = (0, 0.5, 1)", "conduction_bottom_at": "zone-boundary point k = (0, 0.5, 1)", "least_direct_gap_eV": 1.34, "band_gap_with_spin_orbit_eV": 1.33}, "structure": {"cell": {"a": 7.063, "c": 19.267}, "sites": [["Na", "9d", 0.5, 0, 0.5], ["Ni", "3a", 0, 0, 0], ["Rh", "9e", 0.5, 0, 0], ["S", "6c", 0, 0, 0.2694], ["S", "18h", 0.1614, 0.8386, 0.0613]], "relaxed_in": "r²SCAN", "starting_structure": "a calculated one from the Alexandria database"}, "ground_state": {"method": "r²SCAN", "program": "dft", "energy_above_hull_meV_per_atom": 22, "band_gap_eV": 0.56, "magnetic_order": "none"}, "notes_on_the_results": {"notes": ["The gap with spin–orbit coupling is HSE06's, less the 0.01 eV that the coupling takes from the gap in r²SCAN on this structure."]}, "run_times": {"this_property": ["HSE06 single point (15 atoms, 4×4×4 k-mesh): 22 s on 16 vCPUs (Intel Xeon).", "r²SCAN+SOC single point with band energies (15 atoms, 4×4×4 k-mesh, with a search for the band edges over many further k-points): 12 s on 16 vCPUs (Intel Xeon).", "Together these used 9.1 vCPU-minutes.", "Of these, the runs added for a study of the band edges with spin–orbit coupling (methods run: r²SCAN+SOC) used 3.2 vCPU-minutes.", "A calculation may also rest on runs that weren't added for it."]}}